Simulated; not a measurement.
{"formula": "Ti9NbZn2", "space_group": "P4/mmm", "property": "Bader charges", "method": {"name": "r²SCAN, with Bader's analysis of the density", "program": "our DFT code", "known_error": "In our tests on over 100 crystals, our DFT code's and VASP's mean charges of an element differed by 0.01 e in the median, and by about 0.3 e at most, in perchlorates, where our DFT code's match a calculation with all the electrons."}, "notes": ["Sites are numbered by element in the order of the structure's list, and are given only where an element's atoms differ by 0.05 e or more.", "A Bader charge is not an oxidation state: in a salt it's usually smaller, and in an alloy it also counts how the atoms share the space.", "Our own script averages the atoms' charges, and gives any maximum of the density on a bond between two like atoms of a non-metal or metalloid to those atoms.", "Electrons between the atoms, as in an electride, count as an atom's unless the density has a maximum there.", "The remaining notes are on the crystal's structure and ground state.", "r²SCAN can give a metal moments that are too large, or that the real one lacks, and can choose the wrong order."], "structure": {"cell": {"a": 4.039, "c": 12.275}, "sites": [["Ti", "1a", 0, 0, 0], ["Ti", "2e", 0, 0.5, 0.5], ["Ti", "2g", 0, 0, 0.3401], ["Ti", "4i", 0, 0.5, 0.1713], ["Nb", "1c", 0.5, 0.5, 0], ["Zn", "2h", 0.5, 0.5, 0.3378]], "relaxed_in": "r²SCAN", "starting_structure": "a calculated one from the Alexandria database"}, "values": {"mean_charges_e": {"Ti": 0.54, "Nb": -1.68, "Zn": -1.59}, "charges_of_unlike_sites_e": {"Ti1": 0.68, "Ti2": 0.54, "Ti3": 0.41, "Ti4": 0.57}, "mean_basin_volumes_Å3": {"Ti": 14.4, "Nb": 26.9, "Zn": 21.9}}, "ground_state": {"method": "r²SCAN", "program": "our DFT code", "energy_above_hull_meV_per_atom": 54, "magnetic_order": "antiferromagnetic"}, "run_times": {"this_property": ["Our DFT code, r²SCAN single point with Bader charges (24 atoms, 243 k-points, spin-polarised): 2.8 min on 16 vCPUs (AMD EPYC)."]}}